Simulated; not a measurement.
{"formula": "CaLa2Au6", "space_group": "P6/mmm", "property": "Bader charges", "method": {"name": "r²SCAN, with Bader's analysis of the density", "program": "our DFT code", "known_error": "In our tests on over 100 crystals, our DFT code's and VASP's mean charges of an element differed by 0.01 e in the median, and by about 0.3 e at most, in perchlorates, where our DFT code's match a calculation with all the electrons."}, "notes": ["A Bader charge is not an oxidation state: in a salt it's usually smaller, and in an alloy it also counts how the atoms share the space.", "Our own script averages the atoms' charges, and gives any maximum of the density on a bond between two like atoms of a non-metal or metalloid to those atoms.", "Electrons between the atoms, as in an electride, count as an atom's unless the density has a maximum there.", "The values leave out spin–orbit coupling."], "structure": {"cell": {"a": 8.214, "c": 3.673}, "sites": [["Ca", "1a", 0, 0, 0], ["La", "2c", "1/3", "2/3", 0], ["Au", "6k", 0.3316, 0, 0.5]], "relaxed_in": "r²SCAN", "starting_structure": "a calculated one from the Alexandria database"}, "values": {"mean_charges_e": {"Ca": 1.48, "La": 1.67, "Au": -0.8}, "mean_basin_volumes_Å3": {"Ca": 14.2, "La": 21.4, "Au": 26.3}}, "ground_state": {"method": "r²SCAN", "program": "our DFT code", "energy_above_hull_meV_per_atom": 13, "magnetic_order": "none"}, "run_times": {"this_property": ["Our DFT code, r²SCAN single point with Bader charges (9 atoms, 504 k-points): 28 s on 4 vCPUs (AMD EPYC)."]}}